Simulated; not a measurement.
{"material": "amorphous SiO₂/largely crystalline HfO₂ with an oxide layer of 75% Tb and 25% Ti", "family": "dipole layers between amorphous silica and largely crystalline hafnia", "design": {"dopant": "Ti", "codopant": "Tb", "share": 75}, "added_cations_1e14_per_cm2": {"Tb": 5.44, "Ti": 1.81}, "method": "Learned potentials made this structure. NEP89 quenched the two films, and PET-MAD relaxed them, and then, with every mass set to 25 u, melted the middle of the stack at 5000 K, held it at 3200 K for 4.5 ps, cooled it to 1400 K in 9 ps and then to 100 K, and relaxed it. r²SCAN in our DFT code at 500 eV (PAW, Γ point, dipole correction) then relaxed it for up to 12 steps, towards 0.12 eV/Å. Atoms tagged 0 stayed where the potentials put them, and those tagged 2 moved as one body. The undoped stacks' and crystalline oxides' values were calculated beforehand in our DFT code, with the same PAW files. A threshold shift is the vacuum step of a blank, which is the same stack with a layer of HfO₂, less this stack's. The learned potential is poor for open 4f shells, so it melted Y in place of Tb, and only the DFT relaxation tells the two apart. There Tb is trivalent, with its 4f electrons held in the core, so their levels are left out of the gap.", "check_against_measurements": "This method missed its check: for six elements, differences between mean shifts were 0.32 V off, where 0.25 was allowed and predicting no change gives 0.44. That supports a large change's direction, and not its size. The other quantities are unchecked. No measured shift was compared for Tb. Measured with Ti alone, in other stacks: about +0.25 V for 1 nm of its oxide (Maeng et al., Applied Physics Letters 96, 082905, 2010).", "limits": "There is no silicon channel, gate metal or fixed charge, and the layer was put at the interface by hand. The potentials have no explicit long-range electrostatics. PET-MAD's energies favour large dipoles more than r²SCAN's do, so it probably exaggerates differences between layers. The slab's free faces can set its gap. The melt's height is fixed by an assumed volume for each oxide, which the added thickness mostly repeats.", "note": "This is one small glass. Its step scatters from glass to glass by 0.6 to 1.2 V, depending on the layer, so only the mean of many is a prediction. A state's shares are as our DFT code divides it among the atoms, and another division would give other shares.", "caution": "Some of these results are doubtful; see the notes after them.", "zero_of_the_shifts": "The blank only adds HfO₂ to HfO₂, which should shift nothing, yet its vacuum step lies 0.26 ± 0.05 V from that of the stack with no layer, for an unknown cause. So the zero of these shifts is unsure by about that much, and those from the blank were mostly more negative than the measured ones. This layer's mean shift is negative from the blank and positive from the stack with no layer, so the calculation doesn't show which way it moves a threshold.", "threshold_shift_of_all_cells_V": {"mean": -0.257, "standard_error": 0.068, "cells": 128, "mean_from_the_stack_with_no_layer": 0.008}, "r2SCAN": {"vacuum_step_hafnia_less_silica_eV": -2.665, "slab_gap_eV": 3.468, "highest_filled_state_shares": {"Si": 0.04, "O": 0.94, "Hf": 0.0, "Tb": 0.02, "Ti": 0.0}, "lowest_empty_state_shares": {"Si": 0.0, "O": 0.4, "Hf": 0.6, "Tb": 0.0, "Ti": 0.0}, "threshold_shift_V": 0.263, "largest_force_left_eV_per_angstrom": 0.871, "dopants": {"Tb": {"effective_coordination_number": 5.26, "oxygen_bond_angstrom": 2.271, "share_of_its_oxygens_on_Si": 0.48, "share_of_its_oxygens_on_Hf": 0.48}, "Ti": {"effective_coordination_number": 4.04, "oxygen_bond_angstrom": 1.873, "share_of_its_oxygens_on_Si": 0.38, "share_of_its_oxygens_on_Hf": 0.25}}, "Si_O_Si_bridges": 40, "oxygens_on_one_Si": 16, "O_O_bonds": 0}, "structure_from_the_learned_potentials": {"cell_angstrom": [10.5, 10.5, 29.0], "elements": "Si O O O O O Si Si Si O O Si O O O O Si O Si O O Si Si O O O Si O O Si O O Si Si O Si O Si O O Si Si Si O O O O O Si O O O O O O O O O Si O O O Si O Si O Si O O O Si O Hf Hf Hf O O O O O O O O O O O O Hf Hf Hf O O Hf Hf Hf O Hf Hf O Hf Hf O O O O O Hf O O O Hf Hf O Hf O O O Hf O Hf O O O O O O O O Hf O O O O O O Hf Hf Hf O Hf O O O O O O O O Tb O O O Tb O Tb O Ti O Tb O O Tb O Ti Tb", "tags": "111000101110100101011000000101000111100011001001010100101011011010010101222211222112211111121122212121211122111121112212211112222212212122211122111111111111111111111", "positions_angstrom": [[9.197, 4.496, 11.13], [8.988, 5.003, 9.633], [4.479, 10.019, 9.791], [1.648, 9.165, 5.458], [3.771, 7.743, 5.08], [7.476, 1.032, 5.721], [2.959, 1.851, 11.948], [8.667, 5.42, 8.134], [5.637, 4.064, 15.186], [1.93, 0.635, 11.821], [6.59, 4.565, 13.96], [5.131, 8.196, 5.867], [10.076, 9.857, 12.172], [7.151, 5.95, 8.014], [3.136, 3.356, 7.023], [5.961, 4.755, 16.612], [9.757, 3.975, 6.112], [8.252, 5.372, 12.058], [4.71, 3.02, 6.995], [3.73, 2.084, 10.553], [1.745, 4.194, 9.3], [0.182, 9.459, 6.074], [2.316, 7.725, 5.776], [6.136, 0.165, 7.743], [9.752, 8.157, 5.736], [8.655, 4.036, 7.3], [6.038, 0.501, 6.183], [1.767, 9.231, 10.29], [9.465, 2.635, 5.306], [1.761, 4.491, 10.914], [4.958, 1.707, 6.057], [1.26, 6.576, 5.357], [10.224, 6.617, 5.921], [3.395, 9.009, 10.481], [1.748, 9.143, 14.045], [5.182, 2.688, 10.144], [9.418, 6.005, 16.683], [5.891, 5.716, 7.025], [1.317, 1.88, 8.325], [0.708, 3.971, 6.829], [6.017, 10.47, 9.374], [3.158, 8.594, 13.564], [0.189, 0.71, 8.483], [9.818, 6.382, 7.493], [6.2, 6.818, 12.811], [0.458, 9.828, 7.65], [9.933, 0.17, 5.358], [6.267, 1.433, 10.224], [9.016, 1.282, 6.074], [3.998, 1.611, 13.14], [6.062, 6.858, 5.851], [10.357, 0.486, 10.034], [9.345, 1.273, 7.695], [4.539, 5.926, 7.917], [3.674, 7.595, 9.746], [2.402, 7.455, 7.386], [0.263, 4.88, 11.49], [9.585, 5.311, 5.183], [0.796, 10.212, 11.178], [2.853, 5.544, 11.256], [4.741, 8.423, 7.438], [3.675, 8.87, 12.043], [8.482, 7.185, 15.836], [5.104, 2.772, 8.539], [7.382, 5.874, 13.313], [5.697, 9.625, 5.36], [1.774, 3.389, 7.894], [1.95, 3.17, 11.945], [5.662, 4.224, 6.425], [5.548, 3.956, 11.005], [3.788, 7.325, 8.193], [7.258, 9.719, 10.024], [4.428, 4.576, 23.48], [7.928, 9.828, 23.498], [6.178, 1.911, 22.384], [7.928, 0.796, 22.106], [2.756, 7.412, 20.154], [6.132, 10.478, 16.18], [6.18, 8.534, 23.868], [4.429, 3.322, 21.896], [7.932, 8.577, 21.913], [9.365, 3.665, 14.402], [2.815, 9.996, 20.096], [6.176, 5.723, 23.913], [6.175, 0.477, 23.92], [4.61, 2.041, 18.217], [6.185, 2.064, 20.301], [2.704, 6.309, 18.07], [4.441, 8.76, 19.753], [6.124, 5.966, 18.162], [6.074, 7.417, 20.313], [4.428, 0.795, 22.098], [9.93, 6.305, 18.615], [0.741, 3.42, 19.742], [4.427, 9.83, 23.495], [0.928, 0.796, 22.099], [0.928, 4.577, 23.486], [7.897, 3.124, 19.775], [4.43, 8.575, 21.912], [6.127, 0.68, 18.024], [7.926, 4.575, 23.484], [1.94, 5.0, 16.709], [2.678, 0.48, 23.916], [8.349, 9.867, 18.446], [6.146, 9.888, 19.642], [2.648, 2.495, 20.104], [2.68, 7.165, 22.393], [9.674, 3.284, 23.859], [9.675, 2.05, 20.237], [4.162, 4.606, 14.612], [4.612, 3.356, 19.737], [1.173, 8.766, 19.834], [9.681, 8.536, 23.869], [7.762, 8.534, 19.799], [9.371, 4.428, 19.222], [9.275, 8.554, 15.724], [7.928, 6.051, 22.1], [9.677, 1.914, 22.388], [1.195, 5.263, 19.226], [9.679, 7.167, 22.394], [2.68, 5.724, 23.913], [0.745, 2.475, 17.99], [0.686, 10.327, 18.705], [9.775, 7.723, 20.217], [1.01, 7.591, 18.188], [2.679, 3.284, 23.851], [0.923, 3.323, 21.902], [9.679, 0.479, 23.92], [2.678, 1.913, 22.382], [7.927, 3.324, 21.898], [4.096, 4.988, 18.771], [9.678, 5.724, 23.914], [0.93, 6.048, 22.1], [9.961, 0.937, 16.138], [0.928, 8.574, 21.912], [9.619, 0.861, 17.968], [0.928, 9.83, 23.494], [6.179, 7.166, 22.392], [6.177, 3.282, 23.853], [5.488, 0.767, 14.259], [6.449, 4.492, 19.52], [5.637, 2.474, 15.288], [4.429, 6.049, 22.095], [2.678, 8.536, 23.866], [4.663, 7.388, 18.206], [9.19, 2.917, 11.56], [1.289, 4.541, 14.318], [0.396, 1.646, 13.708], [4.645, 5.447, 12.348], [7.799, 1.998, 18.1], [6.926, 7.291, 16.48], [7.941, 6.813, 18.754], [8.195, 0.66, 11.379], [3.202, 6.945, 13.699], [10.355, 10.029, 14.459], [8.38, 6.526, 14.371], [2.654, 5.607, 15.003], [4.354, 9.411, 14.401], [2.64, 0.916, 18.44], [7.039, 0.551, 13.176], [4.232, 9.911, 17.911], [0.06, 3.934, 16.089], [3.21, 7.042, 16.227], [0.057, 3.23, 13.174], [5.012, 8.489, 16.246]]}, "structure_after_r2SCAN": {"cell_angstrom": [10.5, 10.5, 29.0], "elements": "Si O O O O O Si Si Si O O Si O O O O Si O Si O O Si Si O O O Si O O Si O O Si Si O Si O Si O O Si Si Si O O O O O Si O O O O O O O O O Si O O O Si O Si O Si O O O Si O Hf Hf Hf O O O O O O O O O O O O Hf Hf Hf O O Hf Hf Hf O Hf Hf O Hf Hf O O O O O Hf O O O Hf Hf O Hf O O O Hf O Hf O O O O O O O O Hf O O O O O O Hf Hf Hf O Hf O O O O O O O O Tb O O O Tb O Tb O Ti O Tb O O Tb O Ti Tb", "tags": "111000101110100101011000000101000111100011001001010100101011011010010101222211222112211111121122212121211122111121112212211112222212212122211122111111111111111111111", "positions_angstrom": [[9.332, 4.551, 11.136], [9.034, 4.976, 9.631], [4.593, 10.017, 9.831], [1.648, 9.165, 5.458], [3.771, 7.743, 5.08], [7.476, 1.032, 5.721], [3.076, 1.912, 12.008], [8.667, 5.42, 8.134], [5.898, 4.106, 15.174], [1.927, 0.803, 11.908], [6.844, 4.584, 13.941], [5.131, 8.196, 5.867], [10.189, 10.059, 12.291], [7.151, 5.95, 8.014], [3.136, 3.356, 7.023], [6.311, 4.808, 16.575], [9.757, 3.975, 6.112], [8.439, 5.475, 12.074], [4.71, 3.02, 6.995], [3.852, 2.014, 10.607], [1.819, 4.206, 9.296], [0.182, 9.459, 6.074], [2.316, 7.725, 5.776], [6.136, 0.165, 7.743], [9.752, 8.157, 5.736], [8.655, 4.036, 7.3], [6.038, 0.501, 6.183], [1.87, 9.334, 10.385], [9.465, 2.635, 5.306], [1.909, 4.573, 10.884], [4.958, 1.707, 6.057], [1.26, 6.576, 5.357], [10.224, 6.617, 5.921], [3.492, 9.035, 10.512], [1.977, 9.242, 14.143], [5.255, 2.678, 10.133], [9.817, 6.225, 16.634], [5.891, 5.716, 7.025], [1.317, 1.88, 8.325], [0.708, 3.971, 6.829], [6.102, 10.473, 9.363], [3.354, 8.636, 13.621], [0.189, 0.71, 8.483], [9.818, 6.382, 7.493], [6.336, 6.859, 12.876], [0.458, 9.828, 7.65], [9.933, 0.17, 5.358], [6.374, 1.456, 10.177], [9.016, 1.282, 6.074], [4.079, 1.641, 13.23], [6.062, 6.858, 5.851], [10.404, 0.489, 10.047], [9.345, 1.273, 7.695], [4.539, 5.926, 7.917], [3.688, 7.635, 9.743], [2.402, 7.455, 7.386], [0.407, 4.944, 11.48], [9.585, 5.311, 5.183], [0.882, 10.32, 11.222], [2.991, 5.637, 11.219], [4.741, 8.423, 7.438], [3.791, 8.903, 12.077], [8.826, 7.308, 15.835], [5.104, 2.772, 8.539], [7.568, 5.951, 13.34], [5.697, 9.625, 5.36], [1.774, 3.389, 7.894], [2.165, 3.294, 11.94], [5.662, 4.224, 6.425], [5.615, 3.944, 11.008], [3.788, 7.325, 8.193], [7.361, 9.736, 10.0], [4.945, 4.512, 23.527], [8.445, 9.765, 23.546], [6.695, 1.848, 22.431], [8.445, 0.733, 22.153], [3.258, 7.295, 20.212], [6.452, 10.472, 16.144], [6.696, 8.47, 23.915], [4.946, 3.259, 21.943], [8.449, 8.514, 21.96], [9.632, 3.827, 14.446], [3.305, 9.861, 20.161], [6.693, 5.659, 23.96], [6.692, 0.414, 23.967], [5.122, 1.936, 18.283], [6.698, 2.001, 20.379], [3.14, 6.158, 18.126], [4.941, 8.652, 19.79], [6.582, 5.922, 18.173], [6.568, 7.315, 20.359], [4.945, 0.732, 22.145], [10.389, 6.169, 18.522], [1.267, 3.331, 19.774], [4.944, 9.766, 23.542], [1.444, 0.733, 22.146], [1.445, 4.514, 23.533], [8.383, 3.061, 19.794], [4.947, 8.512, 21.959], [6.574, 0.561, 18.018], [8.443, 4.512, 23.531], [2.2, 4.913, 16.767], [3.195, 0.416, 23.963], [8.944, 9.712, 18.517], [6.672, 9.761, 19.627], [3.168, 2.388, 20.193], [3.196, 7.102, 22.44], [10.191, 3.22, 23.906], [10.179, 1.955, 20.255], [4.416, 4.657, 14.64], [5.116, 3.259, 19.784], [1.653, 8.609, 19.873], [10.198, 8.472, 23.916], [8.284, 8.396, 19.837], [9.887, 4.22, 19.001], [9.516, 8.734, 15.665], [8.446, 5.988, 22.147], [10.194, 1.851, 22.435], [1.66, 5.182, 19.361], [10.196, 7.103, 22.441], [3.197, 5.661, 23.96], [1.374, 2.308, 18.088], [1.178, 10.184, 18.762], [10.279, 7.577, 20.268], [1.486, 7.469, 18.226], [3.196, 3.22, 23.898], [1.44, 3.26, 21.949], [10.196, 0.415, 23.967], [3.195, 1.849, 22.429], [8.444, 3.26, 21.946], [4.544, 4.845, 18.794], [10.195, 5.66, 23.961], [1.446, 5.985, 22.147], [10.378, 1.122, 16.314], [1.445, 8.511, 21.959], [10.108, 0.771, 18.163], [1.445, 9.767, 23.542], [6.696, 7.103, 22.439], [6.694, 3.218, 23.9], [5.632, 0.799, 14.299], [6.935, 4.39, 19.486], [5.848, 2.515, 15.298], [4.946, 5.985, 22.142], [3.195, 8.473, 23.913], [5.093, 7.275, 18.256], [9.382, 2.988, 11.647], [1.575, 4.644, 14.272], [0.993, 2.03, 14.14], [4.778, 5.462, 12.369], [8.251, 1.831, 18.214], [7.333, 7.36, 16.627], [8.432, 6.649, 18.836], [8.282, 0.694, 11.342], [3.37, 6.996, 13.772], [10.64, 10.222, 14.52], [8.538, 6.661, 14.39], [2.876, 5.636, 15.07], [4.575, 9.412, 14.451], [3.136, 0.793, 18.527], [7.112, 0.662, 13.135], [4.726, 9.793, 17.967], [0.59, 3.395, 15.988], [3.57, 6.97, 16.317], [0.276, 3.413, 13.223], [5.365, 8.414, 16.247]]}, "notes_on_the_results": {"known_limit": "Where our DFT code holds a lanthanide's 4f shell in the core, it uses pslibrary's PAW files with an added f projector. That projector was set by agreement with VASP, so a repeat in VASP isn't wholly independent. "}, "run_times": ["melt and quench of 2 cells with the learned potential PET-MAD, 64 runs (165 atoms): 2,053 to 5,616 s each on 4 vCPUs (AMD EPYC, Intel Xeon).", "r²SCAN relaxation in our DFT code, 128 runs (165 atoms): 130 to 933 s each on 16 vCPUs (AMD EPYC, Intel Xeon).", "HSE06 single point in our DFT code, 4 runs (165 atoms): 661 to 766 s each on 16 vCPUs (AMD EPYC)."]}